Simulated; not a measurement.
{"fragment": "BH2", "formula": "BH2", "covered_by": "O*, 12 in the cell, or 10.7 a nm²", "face": "Mo(110)", "about": "Part of a network of reactions for the thermal atomic layer deposition of Mo on itself. The slab was cut from the crystal at rev-vdW-DF2's lattice (a = 3.149 Å), and is 6.7 Å thick, with its lowest 50% of atoms held. In rev-vdW-DF2's tests of this slab with Cl, CO and an adatom, a finer k-mesh than the energies' moved an energy of adsorption by up to 0.03 eV (1.5%), a wider cell (where the site was the same) by 0.02 eV (0.8%), and more held layers by 0.02 eV (0.9%), where the percentages are of those energies' mean size. ", "method": "Plane-wave PAW DFT in our DFT code. rev-vdW-DF2 made the structures and vibrations, from starts that learned potentials proposed, and r²SCAN+rVV10, optB88-vdW and RPBE are single points on those structures. optB88-vdW is close kin to rev-vdW-DF2, so their agreement shows little. RPBE has no dispersion, so it binds large fragments too weakly, to the slab and to each other. A star marks what is adsorbed. Energies are electronic, with no zero-point energy unless they say so. PET-MAD ran with D3 dispersion. The slab is Mo64, with its lowest 32 atoms held, in a cell of 1.12 nm² by 22.5 Å, with a dipole correction. Its k-mesh is 2×2 shifted for structures and 3×3 for energies, which are extrapolated from a Gaussian smearing of 0.2 eV. Each energy had a search for lower electronic states. rev-vdW-DF2's also tested for a magnet, and the other methods have spin only where it found one. In a bond or a structure the slab's atoms are marked (s) and the layer's (l), and z is from the slab's highest atom under the layer alone. Atoms count as bonded within 1.22 times the sum of their covalent radii plus 0.1 Å, and hollows of different stacking aren't told apart. Wavenumbers are with the slab held still, so by the reduced mass the stretch of a bond to one of its atoms is too low, by up to about half where that atom is much the lighter. The layer is held still too, so the stretch of a heavy atom's bond to one of its light atoms can be several times too low. The layer's copies are spectators, and whatever the equation names is added to them. Every structure has that same count, which stay whole on the slab but are arranged anew, and its energy is taken against the layer alone, as its own search arranged it, which needn't be the lowest way. What is added can squeeze the spectators into the rest of a small cell, which can cost more than on a wide face at this coverage. Only a metal atom that is added, bare or in a complex, may bond to spectators, and not if one of its ligands is their like. Any other bond to one counts as another species, and so as another step. Whether such a layer would form, or last at a process's temperature, isn't tested here.", "the_layer_alone_in_rev-vdW-DF2": {"copies_by_their_bonds": {"O to 3 Mo": 11, "O to 4 Mo": 1}}, "known_errors": ["Against 9 binding energies of H, O and small molecules on Ru, Rh and Ir, derived from measurements, the mean absolute error was 0.33 eV (29% of the mean size) in rev-vdW-DF2, 0.49 (43%) in r²SCAN+rVV10, 0.33 (29%) in optB88-vdW and 0.29 (25%) in RPBE. In rev-vdW-DF2, all of them were too strong. RPBE's error is mostly that of NH₃ and two alkanes, which it binds too weakly or not at all. In rev-vdW-DF2, 7 differences between them of over 0.2 eV (0.61 on average) were 25% off, and 100% had the right sign. So rev-vdW-DF2 missed our pass mark (0.2 eV and 25%, with differences under 50% off and 85% right in sign). Trends between faces are barely tested. No measured case had a halogen, a precursor or a large ligand, or was on Mo or a compound.", "That check is of clean faces. Among spectators only two values were checked, water's binding among O on Ru and CO's barrier to burning among O on Rh (with 0.44 of a layer, against the measured 0.5), and the mean absolute error was 0.18 eV (20% of the mean size) in rev-vdW-DF2, 0.33 (37%) in r²SCAN+rVV10, 0.18 (21%) in optB88-vdW and 0.27 (30%) in RPBE. These are too few for a pass.", "A lower arrangement may exist. A fragment that is no step's reactant has seldom had such a start.", "Of 161 random states and tops on covered faces, a search twice as long from another seed found one lower by over 0.1 eV for 29 (18%), by 1.12 eV at most, and only a higher one for 25. It found one for 1 of the 2 that had none.", "In 14 random cases with no spin in the narrower cells, VASP's r²SCAN+rVV10 gave the saddles' heights over their two ends within 0.008 eV of this program's on average (1.0% of their mean size), and 0.04 eV at worst."], "search": "The learned potential PET-MAD relaxed 72 starts, and then 32 changes to the lowest. Some were set aside, as it bonded to a spectator (17 starts). Another learned potential relaxed the lowest again. DFT relaxed 5 of the proposed structures.", "reaction": "BH3(g) → BH2* + 0.5 H2(g)", "its_energy_eV": {"covered": {"rev-vdW-DF2": -1.91, "r²SCAN+rVV10": -2.05, "optB88-vdW": -1.71, "RPBE": -1.43, "range": "0.62 eV, 35% of their mean size (0.34 eV without RPBE)", "signs": "agree"}, "clean": {"rev-vdW-DF2": -2.46, "r²SCAN+rVV10": -2.66, "optB88-vdW": -2.31, "RPBE": -2.05}}, "rise_from_the_clean_face_eV": {"rev-vdW-DF2": 0.55, "r²SCAN+rVV10": 0.61, "optB88-vdW": 0.6, "RPBE": 0.62, "range": "0.07 eV, 12% of their mean size (0.06 eV without RPBE)", "signs": "agree"}, "in_rev-vdW-DF2": {"bonded": "B to 4 Mo; H to 1 Mo", "bonded_on_the_clean_face": "B to 4 Mo; H to 1 Mo (×2)", "bonds_to_the_slab_Å": {"B1–Mo(s)": [2.14, 2.24, 2.58, 2.62], "H3–Mo(s)": [1.98]}, "own_bonds_Å": {"B1–H2": 1.21, "B1–H3": 1.27}, "bader_charge_e": -0.57, "bader_charges_e": {"B1": 0.41, "H2": -0.49, "H3": -0.49}, "work_function_eV": {"the_layer_alone": 5.94, "with_it": 6.12}, "wavenumbers_cm-1": "243 288 434 472 518 602 1164 2075 2478", "to_the_nearest_spectators_Å": ["B1–O(l) 3.18", "B1–O(l) 3.32", "B1–O(l) 3.32"], "structure_Å": "B1 0.00 0.00 1.34; H2 -0.43 -0.75 2.19; H3 0.68 0.98 1.77; Mo(s) -1.02 -1.40 -0.08; Mo(s) -1.83 1.18 -0.03; Mo(s) 1.65 -1.28 -0.24; Mo(s) 0.86 1.23 -0.19; O(l) -1.42 2.84 1.08; O(l) -2.40 -2.27 1.10; O(l) -3.29 0.31 1.10"}, "run_times": ["a search for a fragment's layers with the learned potential PET-MAD (89 atoms): 1,288 s on 16 vCPUs (AMD EPYC).", "anneals by molecular dynamics, and relaxations with a learned potential, and not DFT (76 atoms): 125 s on one shared H100.", "relaxations with a learned potential, and not DFT, 2 runs (76 to 79 atoms): 2 s each on one shared H100.", "rev-vdW-DF2 relaxation of a slab in our DFT code, 10 runs (76 to 79 atoms): 40 to 271 s each on 16 vCPUs (AMD EPYC, Intel Xeon).", "rev-vdW-DF2 single point on a slab in our DFT code, with a search for lower electronic states, 3 runs (76 to 79 atoms): 17 to 364 s each on 16 vCPUs (AMD EPYC).", "a search for a fragment's poses with the learned potential PET-MAD (67 atoms): 129 s on 16 vCPUs (AMD EPYC).", "a search for a fragment's poses among spectators with the learned potential PET-MAD (79 atoms): 214 s on 16 vCPUs (Intel Xeon).", "r²SCAN+rVV10 single point on a slab in our DFT code, with a search for lower electronic states, 2 runs (76 to 79 atoms): 117 to 808 s each on 16 vCPUs (AMD EPYC, Intel Xeon).", "optB88-vdW single point on a slab in our DFT code, with a search for lower electronic states, 2 runs (76 to 79 atoms): 35 to 89 s each on 16 vCPUs (AMD EPYC).", "RPBE single point on a slab in our DFT code, with a search for lower electronic states, 2 runs (76 to 79 atoms): 31 to 96 s each on 16 vCPUs (AMD EPYC, Intel Xeon).", "rev-vdW-DF2 force constants of an adsorbate by finite differences in our DFT code (79 atoms): 383 s on 16 vCPUs (AMD EPYC)."]}